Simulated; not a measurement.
{"material": "amorphous Ag₅Se₉₅", "family": "selector and phase-change alloys", "design": {"base": "Se", "second": "Ag", "second_percent": 5, "third": null, "third_percent": 0, "fourth": null, "fourth_percent": 0}, "nominal_atomic_percent": {"Ag": 5.0, "Se": 95.0}, "method": "One cell of this glass, which learned potentials quenched from the melt and DFT then relaxed. One cell's values scatter about the glass's. The melts were cooled under a load, which was chosen to bring six trial glasses near their measured densities. So fast a quench leaves more disorder than a real glass has, and the composition may really crystallise or unmix. VASP then calculated the cells in r²SCAN+rVV10 at one k-point, without spin. A learned potential proposes how the ions follow a strain or a field, and directions in which it slides are pinned. That can leave one cell's modulus a fifth too high. The moduli are Voigt's averages, an upper bound. Neighbours are counted within 0.4 Å of the sum of their covalent radii but not across four-membered rings, and their means are over the atoms. The mean bond length averages each kind of bond's median. The formation energy is from the elements' crystals and molecules, with no correction. The electrons' responses are plain r²SCAN's. The spectrum is of independent electrons on a finer mesh, with the empty bands raised by HSE06's shift. Tauc's line is fitted where α is 100,000 to 400,000 per cm. The index is at 1550 nm, from that spectrum alone. The index leaves out the defects' absorption, below the Tauc gap or under 0.25 eV in r²SCAN. A nearly gapless cell's index can be a fifth from the others'.", "check_against_measurements": {"summary": "Against measurements on chalcogenide films and glasses, this method's mean error, and its root-mean-square error in a change, were: density 3% low and 4% (32 cases, and 1 with no value); Young's modulus 14% low and 20% (32 cases); index 7% high and 11% (18 cases); dielectric constant κ 4% high and 24% (8 cases, and 2 with no value); Tauc gap 22% low and 29% (27 cases). Over amorphous materials of all sorts, they were 1% high and 2% for 50 bond lengths, and 1% high and 13% for 53 coordination numbers. Between like materials the Tauc gap did no better than predicting no change. There were too few cases to judge dielectric constant κ. No formation energy or thermal conductivity was compared.", "properties": {"density": {"bar": "met", "least_change_taken_as_resolved": "10%"}, "Young's modulus": {"bar": "missed, with an error in a change of 20%, against a bar of 13% and 44% for predicting no change", "least_change_taken_as_resolved": "22%"}, "refractive index": {"bar": "missed, with an error in a change of 11%, against a bar of 3.5% and 22% for predicting no change", "least_change_taken_as_resolved": "13%"}, "mean bond length": {"bar": "missed, with an error in a change of 2.7% among films, against a bar of 2% and 22% for predicting no change", "least_change_taken_as_resolved": "4%"}, "mean coordination number": {"bar": "missed, with an error in a change of 13% (15% among films), against a bar of 10% and 69% for predicting no change", "least_change_taken_as_resolved": "17%"}}, "failed": {"Tauc gap, between like materials": "an error in a change of 29%, against a bar of 9% and 24% for predicting no change"}}, "atoms_in_the_cell": {"Ag": 6, "Se": 95}, "density_g_per_cm3": 4.625, "youngs_modulus_gpa": 17.359, "mean_coordination": 2.277, "mean_bond_length_angstrom": 2.419, "formation_energy_ev_per_atom": 0.09, "refractive_index": 3.061, "tauc_gap_ev": 1.078, "bulk_modulus_gpa": 13.25, "shear_modulus_gpa": 6.772, "hse06_gap_between_levels_at_gamma_ev": 0.336, "failures": ["It gave no response to a field. Its gap in r²SCAN is under 0.25 eV, which is too narrow for a finite field."], "structure_from_the_learned_potential": {"cubic_cell_side_angstrom": 14.107, "positions_angstrom": {"Ag": [[10.184, 0.628, 11.739], [6.385, 12.212, 11.765], [14.103, 0.593, 4.77], [11.922, 8.23, 7.85], [0.311, 3.114, 6.208], [10.429, 7.016, 2.348]], "Se": [[10.413, 7.123, 10.931], [13.928, 5.899, 9.661], [3.732, 7.551, 1.427], [13.904, 13.316, 10.641], [3.127, 13.581, 9.771], [9.578, 4.53, 13.624], [3.466, 6.201, 4.407], [9.81, 2.059, 1.444], [1.706, 1.564, 1.542], [3.357, 9.801, 11.256], [9.003, 9.903, 0.364], [4.081, 12.158, 12.824], [3.03, 4.587, 13.563], [5.725, 2.974, 0.52], [5.398, 9.078, 6.007], [3.556, 1.128, 11.34], [13.303, 5.179, 4.823], [6.693, 3.369, 4.415], [5.187, 12.511, 9.25], [2.601, 12.905, 6.736], [12.114, 8.116, 12.121], [4.649, 10.898, 0.618], [0.685, 10.607, 8.7], [0.845, 5.41, 13.478], [1.864, 8.646, 8.171], [0.187, 0.33, 12.664], [2.435, 1.868, 5.047], [8.771, 8.992, 2.513], [10.511, 3.494, 11.72], [12.712, 0.918, 9.55], [8.825, 4.213, 10.04], [12.594, 3.78, 1.522], [2.608, 7.736, 10.205], [11.672, 5.989, 9.07], [10.938, 6.18, 4.808], [7.203, 1.507, 9.495], [1.691, 7.797, 4.298], [11.235, 8.376, 5.433], [7.317, 2.464, 12.978], [8.867, 12.303, 11.506], [4.558, 0.942, 0.363], [13.071, 10.401, 3.977], [10.391, 0.368, 3.045], [5.899, 12.618, 5.217], [0.275, 8.723, 0.95], [6.319, 9.067, 12.3], [6.111, 8.042, 2.034], [0.273, 3.868, 10.713], [0.315, 12.221, 3.188], [6.958, 5.893, 1.495], [7.962, 10.655, 8.043], [2.497, 4.623, 7.674], [3.913, 6.241, 6.683], [8.375, 8.115, 13.076], [8.503, 0.698, 14.036], [5.774, 10.481, 4.174], [4.605, 2.885, 10.045], [12.129, 0.404, 13.528], [9.504, 0.793, 9.187], [2.507, 11.355, 3.432], [12.043, 1.773, 6.055], [10.613, 2.686, 4.513], [7.04, 5.285, 11.807], [6.377, 12.205, 1.493], [11.398, 5.78, 0.315], [8.082, 6.838, 7.438], [1.113, 10.38, 11.839], [0.244, 5.318, 1.665], [2.761, 3.044, 3.07], [0.462, 2.249, 8.95], [0.315, 6.852, 5.933], [12.109, 10.379, 11.483], [10.382, 2.873, 8.483], [4.178, 6.643, 13.42], [12.092, 12.293, 0.41], [10.083, 12.511, 1.544], [5.105, 13.983, 2.383], [13.649, 1.511, 2.405], [5.481, 6.178, 10.338], [0.411, 13.601, 7.044], [7.03, 4.741, 7.828], [9.234, 10.51, 10.007], [1.155, 10.72, 0.044], [6.184, 0.101, 7.938], [7.867, 13.554, 4.27], [8.18, 3.316, 6.216], [12.368, 9.442, 1.913], [12.45, 10.433, 9.085], [2.426, 10.803, 5.706], [9.558, 11.031, 6.335], [6.447, 8.332, 10.098], [3.82, 2.671, 7.832], [9.522, 13.311, 5.959], [7.192, 7.567, 5.441], [8.085, 4.999, 3.267]]}}, "structure_relaxed_by_dft": {"cubic_cell_side_angstrom": 14.302, "positions_angstrom": {"Ag": [[10.279, 0.608, 11.863], [6.451, 12.491, 12.009], [0.238, 0.354, 4.56], [12.137, 8.323, 7.979], [14.299, 2.637, 6.182], [10.703, 7.096, 2.294]], "Se": [[10.575, 7.187, 11.017], [14.069, 5.873, 9.845], [3.961, 7.495, 1.564], [14.126, 13.48, 10.814], [3.237, 13.838, 9.946], [9.684, 4.636, 13.88], [3.551, 6.208, 4.661], [9.946, 2.096, 1.56], [1.732, 1.701, 1.599], [3.39, 10.0, 11.469], [9.396, 9.956, 0.239], [4.104, 12.348, 12.944], [3.03, 4.683, 13.8], [5.825, 2.981, 0.506], [5.63, 9.12, 5.964], [3.636, 1.201, 11.52], [13.373, 5.12, 5.098], [6.755, 3.525, 4.316], [5.299, 12.789, 9.367], [2.601, 13.015, 6.854], [12.289, 8.229, 12.175], [4.572, 11.146, 0.637], [0.68, 10.754, 8.835], [0.829, 5.53, 13.769], [1.794, 8.759, 8.367], [0.154, 0.372, 12.815], [2.351, 2.013, 5.175], [9.121, 9.129, 2.425], [10.451, 3.586, 11.905], [12.868, 0.798, 9.637], [8.86, 4.451, 10.233], [12.764, 3.823, 1.557], [2.608, 7.892, 10.405], [11.832, 6.042, 9.159], [11.161, 6.459, 4.796], [7.322, 1.53, 9.548], [1.725, 7.716, 4.44], [11.556, 8.604, 5.52], [7.458, 2.387, 13.217], [8.949, 12.509, 11.723], [4.579, 1.005, 0.484], [13.403, 10.609, 4.049], [10.642, 0.368, 3.095], [6.1, 12.693, 5.303], [0.158, 8.777, 0.979], [6.417, 9.18, 12.521], [6.255, 8.059, 2.011], [0.143, 3.796, 10.841], [0.442, 12.412, 3.09], [7.227, 5.952, 1.46], [7.883, 10.889, 8.25], [2.522, 4.83, 7.916], [3.939, 6.44, 6.954], [8.532, 8.239, 13.22], [8.719, 0.695, 14.286], [5.948, 10.588, 4.163], [4.698, 2.976, 10.256], [12.274, 0.506, 13.617], [9.602, 0.776, 9.306], [2.658, 11.591, 3.536], [11.748, 1.892, 6.227], [11.017, 3.109, 4.421], [7.096, 5.266, 11.778], [6.389, 12.367, 1.462], [11.57, 5.854, 0.245], [8.269, 6.902, 7.509], [1.117, 10.514, 12.034], [0.195, 5.416, 1.739], [2.632, 3.237, 3.228], [0.385, 2.21, 9.066], [0.296, 6.817, 6.079], [12.238, 10.512, 11.586], [10.67, 2.681, 8.336], [4.175, 6.722, 13.626], [12.267, 12.638, 0.435], [10.289, 12.78, 1.668], [5.256, 14.188, 2.444], [13.84, 1.568, 2.378], [5.515, 6.332, 10.444], [0.418, 13.79, 6.98], [7.058, 4.878, 7.812], [9.186, 10.709, 10.206], [1.163, 10.723, 0.048], [6.234, 0.171, 8.001], [8.014, 13.723, 4.411], [7.986, 3.327, 6.275], [12.585, 9.721, 2.021], [12.617, 10.565, 9.228], [2.44, 10.927, 5.774], [9.462, 10.994, 6.486], [6.519, 8.522, 10.302], [3.796, 2.854, 8.09], [9.797, 13.216, 5.972], [7.479, 7.678, 5.464], [8.323, 4.997, 3.23]]}}, "run_times": ["melt and quench on the learned potential PET-MAD-S 1.6, 6 runs (97 to 101 atoms): 6,574 to 6,935 s each on 4 vCPUs (AMD EPYC).", "r²SCAN+rVV10 relaxation in VASP, 6 runs (97 to 101 atoms): 639 to 2,932 s each on 16 vCPUs (AMD EPYC, Intel Xeon).", "a step, with no result, 4 runs: 59 to 132 s each on 16 vCPUs (Intel Xeon).", "r²SCAN+rVV10 elastic constants in VASP, 6 runs (97 to 101 atoms): 693 to 1,993 s each on 16 vCPUs (AMD EPYC, Intel Xeon).", "HSE06 levels in VASP, 4 runs (97 to 101 atoms): 177 to 238 s each on 16 vCPUs (Intel Xeon).", "r²SCAN optical spectrum in VASP, 4 runs (97 to 101 atoms): 424 to 930 s each on 16 vCPUs (AMD EPYC, Intel Xeon)."]}